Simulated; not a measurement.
{"formula": "TlAcW2O8", "space_group": "C2/c", "property": "refractive index and optical absorption", "method": {"name": "r²SCAN by independent particles, moved to HSE06's gap, without excitons, local fields, phonons or spin–orbit coupling", "program": "dft", "known_error": "In our tests on 54 crystals with direct gaps over 1.2 eV, it missed the refractive index measured below the gap by 3% on average, while Abbe numbers were about a quarter too high, and absorption near the edge was often only half the measured."}, "notes": ["If p, d or f levels of Tl and W form a band edge, spin–orbit coupling mixes them, which can brighten a weak or forbidden transition, though not one that parity forbids, and can shrink the spread between polarisations.", "The onsets share the error of HSE06's gap. In our tests on 35 oxides of early transition metals to which it gave over 4 eV, HSE06's gap was always wider than the measured one, mostly an edge of absorption, by 1.0 eV on average.", "Coordinates of k are in the reciprocal axes of the conventional cell.", "The remaining notes are on the crystal's structure and ground state.", "In a wide-gap oxide of Ti, V, Nb, Ta, Mo or W, the gap in r²SCAN is typically 0 to 15% below the measured edge of absorption, by our tests.", "With spin–orbit coupling a gap in r²SCAN is usually too narrow, so it needn't be nearer the real one than the gap without."], "caution": "Some of these results are doubtful; see the notes after them.", "structure": {"cell": {"a": 11.241, "b": 10.957, "c": 7.771, "beta": 130.76}, "sites": [["Tl", "4e", 0, 0.2177, 0.25], ["Ac", "4e", 0, 0.7787, 0.25], ["W", "8f", 0.1873, 0.5001, 0.7315], ["O", "8f", 0.0252, 0.3966, 0.9813], ["O", "8f", 0.1423, 0.0746, 0.6886], ["O", "8f", 0.1814, 0.4342, 0.4356], ["O", "8f", 0.2408, 0.1526, 0.1468]], "relaxed_in": "r²SCAN", "starting_structure": "a guess, made by putting other elements into another crystal's structure, and relaxing or resizing it with learned potentials"}, "values": {"refractive_index_at_long_wavelengths": 2.12, "electronic_permittivity": 4.51, "refractive_index_at_589_nm": 2.18, "refractive_index_at_589_nm_by_polarisation": {"perpendicular to the ab plane": 2.15, "along a": 2.18, "along b": 2.21}, "birefringence_at_long_wavelengths": 0.059, "birefringence_at_589_nm": 0.065, "abbe_number": 28, "onset_of_direct_absorption_at_1_per_μm_eV": 5.13, "onset_above_band_gap_eV": 0.21, "onset_of_direct_absorption_at_10_per_μm_eV": 5.25, "direct_absorption_at_589_nm_per_μm": 0, "efficiency_of_an_ideal_solar_cell_0.5_μm_thick_by_direct_absorption_percent": 0.0}, "ground_state": {"method": "r²SCAN", "program": "dft", "energy_above_hull_meV_per_atom": 0, "magnetic_order": "none"}, "notes_on_the_results": {"notes": ["Every transition is moved up by 0.92 eV, which makes the least direct gap 5.02 eV, as in HSE06. The band gap in HSE06 is 4.92 eV, and without phonons nothing is absorbed between the two.", "The transition across r²SCAN's least direct gap, at a point near k = (0.77, 0, −0.73), is weak: its Kane energy 2|p|²/m is 0.11 eV, as a mean over polarisations. The first transition at that point whose mean Kane energy is 1 eV or more lies 0.24 eV higher.", "Some polarisation reaches 1 per μm at 5.08 eV, and at 5.23 eV all of them do, a spread of 0.15 eV. The first polarisation lies along b and the last at 20° from c, 90° apart.", "Up to 12 eV, the mean ε₂, smoothed by 0.1 eV, has peaks of 7.9 at 6.4 eV and 5.0 at 10.6 eV.", "Spin–orbit coupling, which is left out, narrows the least direct gap by 0.15 eV, and may move the onsets by as much."]}, "run_times": {"this_property": ["HSE06 single point with band energies (24 atoms, 16 k-points, bands at 6 k-points): 35 s on 32 vCPUs (Intel Xeon).", "r²SCAN single point with independent-particle optics, 2 runs (24 atoms, 48 k-points): 85 s (1 k-point for the optics, 87 empty bands) and 45 min (120 empty bands, k·p interpolation between the k-points) on 4 vCPUs (Intel Xeon).", "Together these used 3.4 vCPU-hours."]}}